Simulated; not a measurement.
{"formula": "Ba3Cu3Sc3InO12", "space_group": "I222", "property": "magnetic ground state among collinear orders", "method": {"name": "r²SCAN", "program": "dft", "known_error": "On insulators without a U in our tests, it told rightly whether a magnet has a net moment or is an antiferromagnet in 124 of 135, missed measured ordered moments by 0.4 μB on average, and gave an order to 9 of 22 that really have none. Its competing phases and elements may have used any of our builds. Put on one zero, their energies agreed within 0.13 meV per atom in nine of ten, but about one magnetic run in fifty ended in another state."}, "notes": ["The moments are spins alone, and a site's is that within a sphere whose radius is about 0.4 of its atom's shortest bond.", "A label such as Cu1 counts that element's sites, in the structure's order."], "caution": "Some of these results are doubtful; see the notes after them.", "values": {"magnetic_order": "ferromagnetic", "kind_of_order_is_decided_in_this_method": false, "net_moment_μB_per_formula_unit": 3.0, "magnetisation_T": 0.12, "site_moments_μB": {"Cu1": 0.6, "Cu2": 0.61, "Cu3": 0.6, "O3": 0.19, "O4": 0.18, "O5": 0.1, "O6": 0.11}, "list_of_orders": [{"order": "spins opposed in none of the Cu1–Cu3 pairs at 2.73 Å, none of the Cu1–Cu2 pairs at 4.21 Å and all of the Cu3–Cu3 pairs at 6.49 Å", "energy_meV_per_magnetic_atom": -0.5}, {"order": "spins opposed in none of the Cu1–Cu3 pairs at 2.73 Å, none of the Cu1–Cu2 pairs at 4.21 Å and half of the Cu3–Cu3 pairs at 6.49 Å", "energy_meV_per_magnetic_atom": -0.3}, {"order": "parallel spins", "energy_meV_per_magnetic_atom": 0}, {"order": "spins opposed in all of the Cu1–Cu3 pairs at 2.73 Å, all of the Cu1–Cu2 pairs at 4.21 Å and all of the Cu3–Cu3 pairs at 6.49 Å", "energy_meV_per_magnetic_atom": 7.7}]}, "structure": {"cell": {"a": 8.416, "b": 11.935, "c": 12.008}, "sites": [["Ba", "4e", 0.2515, 0, 0], ["Ba", "8k", 0.2493, 0.2232, 0.2783], ["Cu", "2c", 0, 0, 0.5], ["Cu", "2d", 0, 0.5, 0], ["Cu", "8k", 0.248, 0.1056, 0.6029], ["Sc", "4g", 0, 0.2404, 0], ["Sc", "4h", 0.5, 0.2433, 0], ["Sc", "4i", 0, 0, 0.2416], ["In", "4j", 0, 0.5, 0.2578], ["O", "8k", 0.0009, 0.1274, 0.1276], ["O", "8k", 0.0018, 0.3685, 0.3745], ["O", "8k", 0.0187, 0.1151, 0.6149], ["O", "8k", 0.0221, 0.3844, 0.1136], ["O", "8k", 0.2461, 0.0032, 0.7334], ["O", "8k", 0.2493, 0.2641, 0.0008]], "relaxed_in": "r²SCAN", "starting_structure": "a calculated one from the Materials Project"}, "ground_state": {"method": "r²SCAN", "program": "dft", "energy_above_hull_meV_per_atom": 0}, "notes_on_the_results": {"notes": ["By their coarse meshes of k-points, the list's energies can be several meV off.", "The magnetic order is undecided, since the lowest states are too close to rank with confidence. One of them has opposed spins and no net moment, and the values are for another.", "No state is clearly lower than this one, of those found from 22 collinear starts. The list's distances and energies, per Cu, are from rougher runs with fewer k-points, on the structure relaxed from parallel spins. With the full k-points, and relaxed only where that promised a gain, the best other state lies 0.5 meV per Cu lower. That is so slight that parallel spins are shown by convention. The gap depends on the order: in r²SCAN and on the same k-points, another state, with opposed spins and no net moment, has a gap that is 0.15 eV wider. The list leaves out further states, from +3.3 up.", "Without a U, the gap in r²SCAN of a compound with moments on an open d shell can be several times too narrow."]}}